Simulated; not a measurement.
{"series": "Au adatoms on faces of Ru", "what_changes": "the face", "about": "These values are gathered from the members' own records, and the series may have further members that aren't given here. A pair of members is compared in the methods that have both. The methods disagree on it if two put it in opposite orders, each by more than any stated margin, and it's otherwise too close to tell if one is within that margin. Signs are counted likewise. A percentage is null where the mean size is within the margin. Agreement between methods doesn't show that they're right.", "quantities": [{"quantity": "barrier for hopping, in the easiest direction, in eV", "methods_and_checks": ["Plane-wave PAW in the DFT code. Sites and paths were searched on a learned potential that was corrected to each member's first method, and were converged in every semilocal one, while any hybrid's values are single points. A barrier for hopping is the highest saddle on the lowest route that was found from the adatom's lowest site to a copy of it, less that site's energy. On flat faces, mostly of metals, r²SCAN+rVV10's barriers have a median error of 26% against 87 measurements, which misses our mark of 20%."], "members": [{"member": "Ru(0001)", "note": "Its own record lists a doubt.", "r²SCAN+rVV10": 0.111, "PBEsol": 0.116, "RPBE": 0.089}, {"member": "Ru(10-10)", "note": "Its own record lists a doubt.", "PBEsol": 0.243, "r²SCAN+rVV10": 0.219, "RPBE": 0.184}], "agreement": {"margin": 0.02, "all methods": {"on_each_member's_sign": {"agree": 2, "disagree": 0}, "on_each_pair's_order": {"agree": 1, "disagree": 0}}, "PBEsol against r²SCAN+rVV10": {"on_each_member's_sign": {"agree": 2, "disagree": 0}, "on_each_pair's_order": {"agree": 1, "disagree": 0}, "mean_difference": 0.0145, "mean_absolute_difference_as_percent_of_the_mean_size": 8.8, "mean_absolute_difference_in_changes_between_members_as_percent_of_their_mean_size": 17.6}, "RPBE against r²SCAN+rVV10": {"on_each_member's_sign": {"agree": 2, "disagree": 0}, "on_each_pair's_order": {"agree": 1, "disagree": 0}, "mean_difference": -0.0285, "mean_absolute_difference_as_percent_of_the_mean_size": 17.3, "mean_absolute_difference_in_changes_between_members_as_percent_of_their_mean_size": 12.0}}}, {"quantity": "adsorption energy, in eV", "methods_and_checks": ["Plane-wave PAW in the DFT code. Sites and paths were searched on a learned potential that was corrected to each member's first method, and were converged in every semilocal one, while any hybrid's values are single points. An adsorption energy is from the clean slab and the free atom, and is negative where the atom binds. Against 26 measured adsorption energies of metal atoms, nearly all on metals, r²SCAN+rVV10's median error is 26% (0.53 eV; always guessing the measured median gives 15%), and it binds too strongly in 21. That misses our mark of 10%."], "members": [{"member": "Ru(0001)", "note": "Its own record lists a doubt.", "r²SCAN+rVV10": -3.76, "PBEsol": -3.68, "RPBE": -2.755}, {"member": "Ru(10-10)", "note": "Its own record lists a doubt.", "PBEsol": -3.989, "r²SCAN+rVV10": -4.054, "RPBE": -2.917}], "agreement": {"margin": 0.02, "all methods": {"on_each_member's_sign": {"agree": 2, "disagree": 0}, "on_each_pair's_order": {"agree": 1, "disagree": 0}}, "PBEsol against r²SCAN+rVV10": {"on_each_member's_sign": {"agree": 2, "disagree": 0}, "on_each_pair's_order": {"agree": 1, "disagree": 0}, "mean_difference": 0.0725, "mean_absolute_difference_as_percent_of_the_mean_size": 1.9, "mean_absolute_difference_in_changes_between_members_as_percent_of_their_mean_size": 5.1}, "RPBE against r²SCAN+rVV10": {"on_each_member's_sign": {"agree": 2, "disagree": 0}, "on_each_pair's_order": {"agree": 1, "disagree": 0}, "mean_difference": 1.07, "mean_absolute_difference_as_percent_of_the_mean_size": 27.4, "mean_absolute_difference_in_changes_between_members_as_percent_of_their_mean_size": 44.9}}}]}